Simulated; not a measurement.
{"formula": "VO2F", "space_group": "Cc", "property": "relaxed structure and formation energy", "method": {"name": "r²SCAN", "program": "dft", "known_error": "On oxides and halides in our tests, it missed measured formation enthalpies by 0.07 eV per atom and volumes by 1% on average. Its competing phases and elements may have used any of our builds. Put on one zero, their energies agreed within 0.13 meV per atom in nine of ten, but about one magnetic run in fifty ended in another state."}, "notes": ["The hull is built from a list of measured and predicted phases of these elements, in the same method. Most of those were relaxed by a learned potential and then loosely by DFT, which in a few left the potential's cell as it was.", "In our tests the cohesive energies of 22 transition metals missed by 0.4 eV per atom on average, and a compound carries its elements' errors in proportion.", "A label such as V1 counts that element's sites, in the structure's order.", "The formation energy is relative to bcc V, O₂ molecules and F₂ molecules.", "In our tests on thirteen oxides of pentavalent V, the gap in r²SCAN was from 13% narrower than the measured one to 30% wider, and more often wider."], "caution": "Some of these results are doubtful; see the notes after them.", "values": {"formation_energy_eV_per_atom": -2.61, "energy_above_hull_meV_per_atom": 33, "cohesive_energy_eV_per_atom": 5.42, "band_gap_eV": 2.01, "gap_is_direct": false, "least_direct_gap_eV": 2.06, "density_g_per_cm3": 3.47, "volume_Å3_per_atom": 12.2, "magnetic_order": "none", "dimensions_of_bonding": 3, "is_polar": true, "nearest_neighbours_Å": {"V–O": 1.6, "V–F": 1.85}, "neighbours": {"V1": "4 O (2 at 1.60 to 1.71 and 2 at 2.00 to 2.21 Å) and 2 F at 1.85 and 1.95 Å [VO₄F₂ octahedron, uneven bonds, angles 77 to 103°]", "V2": "4 O (2 at 1.60 to 1.67, 1 at 2.02 and 1 at 2.30 Å, the nearest two 104° apart) and 2 F at 1.90 and 1.92 Å [VO₄F₂ octahedron, uneven bonds, angles 78 to 104°]", "V3": "4 O (3 at 1.62 to 1.84 and 1 at 2.24 Å) and 2 F at 1.99 and 2.10 Å [VO₄F₂ octahedron, uneven bonds, angles 75 to 105°]", "O1, O3 and O4": "2 V (1 at 1.60 to 1.64 and 1 at 2.02 to 2.24 Å) (149 to 167° apart)", "O2": "2 V at 1.67 and 2.00 Å (140° apart)", "O5": "2 V at 1.60 and 2.30 Å (148° apart)", "O6": "2 V at 1.71 and 1.84 Å (155° apart)", "F1 and F2": "2 V at 1.90 to 1.99 Å (144 to 150° apart)", "F3": "2 V at 1.85 and 2.10 Å (139° apart)"}, "shortest_distances_of_other_pairs_Å": {"V–V": 3.44}, "lowest_mixture_of_other_formulas": [{"formula": "V2O3F4", "space_group": "C2/c", "share_of_atoms": 0.562, "formation_energy_eV_per_atom": -2.771, "structure_is_from": "our own calculations"}, {"formula": "V2O5", "space_group": "P4/n", "share_of_atoms": 0.438, "formation_energy_eV_per_atom": -2.478, "structure_is_from": "our own calculations"}], "energy_above_that_mixture_meV_per_atom": 33}, "structure": {"cell": {"a": 9.331, "b": 5.043, "c": 12.447, "beta": 90.13}, "sites": [["V", "4a", 0, 0.0081, 0], ["V", "4a", 0.1642, 0.4664, 0.1645], ["V", "4a", 0.3308, 0.0424, 0.8391], ["O", "4a", 0.0285, 0.4081, 0.2387], ["O", "4a", 0.1291, 0.2969, 0.0522], ["O", "4a", 0.2018, 0.0687, 0.4131], ["O", "4a", 0.2615, 0.2919, 0.7718], ["O", "4a", 0.3683, 0.4076, 0.5743], ["O", "4a", 0.437, 0.2289, 0.9377], ["F", "4a", 0.1006, 0.1976, 0.6091], ["F", "4a", 0.2961, 0.2125, 0.2195], ["F", "4a", 0.4641, 0.2763, 0.3829]], "relaxed_in": "r²SCAN", "before_relaxation": {"source": "a calculated one from the Materials Project", "space_group": "Cc", "cell": {"a": 9.196, "b": 5.163, "c": 13.085, "beta": 91.77}, "sites": [["V", "4a", 0, 0.0148, 0], ["V", "4a", 0.1684, 0.4598, 0.1685], ["V", "4a", 0.3282, 0.0418, 0.8351], ["O", "4a", 0.0301, 0.412, 0.2427], ["O", "4a", 0.1486, 0.217, 0.0786], ["O", "4a", 0.199, 0.0597, 0.4113], ["O", "4a", 0.24, 0.2265, 0.7461], ["O", "4a", 0.3668, 0.4172, 0.5765], ["O", "4a", 0.4112, 0.3027, 0.9127], ["F", "4a", 0.0746, 0.2853, 0.5789], ["F", "4a", 0.3196, 0.2825, 0.2472], ["F", "4a", 0.4864, 0.1953, 0.4128]]}}, "notes_on_the_results": {"notes": ["DFT reaches this structure both by itself and after a learned potential has taken the relaxation's first steps. No distortion of lower symmetry was looked for, except any that an order of spins or orbitals brings, so the crystal may be unstable against one.", "The crystal's relaxation moved far from the starting structure.", "Through its 4 O and 2 F, each V shares corners with 6 V (V–O/F–V 139 to 167°).", "The strongest bonds, judged by their lengths, form a three-dimensional network, which would be layers without the V–O bonds of 2.21 Å or more.", "Another structure of this formula, one from the Materials Project in space group Cc too but with its atoms arranged differently, lies 29 meV per atom below the crystal. That structure has a formation energy of −2.639 eV per atom and 12.1 Å³ per atom, and is listed with 8 atoms in its primitive cell. On its own mesh of k-points, that structure's gap is 1.8 eV in r²SCAN.", "The V₂O₅ in the mixture lies 12 meV per atom below a measured form, which is in space group Pmmn (COD 2020756).", "No moments survive from a start with parallel spins.", "The band gap is indirect, from Γ to the zone-boundary point k = (1, 0, 0). The least direct gap lies at Γ. Here k is in the reciprocal axes of the conventional cell."]}, "run_times": {"relaxation_and_ground_state": ["The learned potential PET-OMat, first guess at the structure, which DFT may not use (24 atoms): 11 s on 4 vCPUs (Intel Xeon).", "r²SCAN single point, 2 runs (24 atoms, 30 k-points, spin-polarised): 34 to 36 s each on 4 vCPUs (Intel Xeon).", "r²SCAN single point (24 atoms, 128 k-points): 12 s on 16 vCPUs (Intel Xeon).", "r²SCAN relaxation, 2 runs (24 atoms): 12 s (24 k-points, 12 steps) and 18 s (30 k-points, 16 steps) on 16 vCPUs (Intel Xeon).", "r²SCAN single point with band energies (24 atoms, 30 k-points, bands at 77 k-points): 14 s on 16 vCPUs (Intel Xeon).", "r²SCAN single point with band energies (24 atoms, 30 k-points, bands at 10 k-points): 24 s on 4 vCPUs (Intel Xeon).", "Together these used 22 vCPU-minutes."]}}